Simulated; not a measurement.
{"formula": "CaPd2Ge2", "space_group": "I4/mmm", "property": "phonon-limited electrical resistivity", "method": {"name": "Harmonic phonons and their coupling to the electrons by linear response in r²SCAN, without spin–orbit coupling, and then the Boltzmann equation, whose result our own script scales to the converged plasma energy", "program": "dft", "known_error": "In our tests it gave 0.35 to 1.6 times the measured resistivities of 37 compounds, and typically 0.85 times."}, "notes": ["The mesh of phonons stands for a supercell 12 Å wide. The electrons' smearing of 0.4 eV, with which the phonons were calculated, can hide a weak charge-density wave. For the sums over the Fermi surface, the phonons and their coupling were interpolated onto a much denser mesh.", "The resistivity that is given without an axis is the inverse of the conductivity's mean over directions, the mean free path is a mean too, and the plasma energy a root mean square.", "Spin fluctuations are left out, and if they are strong here they would add to the resistivity.", "In our tests on 20 superconductors, λ in r²SCAN was typically 1.5 times the value inferred from experiment."], "caution": "Some of these results are doubtful; see the notes after them.", "values": {"resistivity_300K_microohm_cm": 24, "resistivity_by_axis_300K_microohm_cm": {"a": 27, "c": 19}, "resistivity_rise_300K_percent_per_K": 0.35, "resistivity_77K_microohm_cm": 4.7, "resistivity_of_8nm_wire_along_best_of_three_axes_300K_microohm_cm": 29, "current_weighted_mean_free_path_300K_nm": 5.2, "drude_lifetime_300K_fs": 6.8, "electronic_thermal_conductivity_by_wiedemann_franz_300K_W_per_m_K": 31, "plasma_energy_eV": 5.5, "plasma_energy_by_axis_eV": {"a": 5.3, "c": 5.8}, "root_mean_square_fermi_speed_1e6_m_per_s": 0.66, "states_of_both_spins_at_fermi_level_per_eV_per_atom": 0.5, "electron_phonon_coupling_lambda": 0.6, "transport_electron_phonon_coupling": 0.64, "phonon_energy_below_which_half_of_the_transport_coupling_lies_meV": 9.1, "phonon_energy_below_which_half_of_the_resistivity_at_77K_lies_meV": 8.2}, "measured": ["Measured: electron–phonon coupling constant 0.51 (by McMillan's formula, inverted McMillan formula from Tc and the Debye temperature)."], "structure": {"cell": {"a": 4.294, "c": 10.165}, "sites": [["Ca", "2a", 0, 0, 0], ["Pd", "4d", 0, 0.5, 0.25], ["Ge", "4e", 0, 0, 0.3766]], "relaxed_in": "r²SCAN", "starting_structure": "a calculated one from the Materials Project"}, "ground_state": {"method": "r²SCAN", "program": "dft", "energy_above_hull_meV_per_atom": 0, "magnetic_order": "none"}, "notes_on_the_results": {"notes": ["In μΩ cm, the resistivity is 1207 times the transport coupling, λ_tr, over the square of the plasma energy in eV, times 0.98 for how fully 300 K excites the phonons, and times 0.95 for the rest: the current favours the states that scatter least, and the bands change within kT of the Fermi level. The rise with temperature and the value at 77 K are by Ziman's formula, which at 77 K lay 10 to 80% above the full Boltzmann equation in our tests.", "The wire is a square one along c, the best of three directions at right angles, whose walls scatter every electron diffusely. Wires in other directions may differ: in our two tests on cubic metals, they gave up to 7% more in NiAl, and about twice as much in ReO₃.", "The mean free path isn't scaled to the converged plasma energy, and its convergence with the mesh for the Fermi surface wasn't checked. With an eighth of the points on the mesh for the Fermi surface, the resistivity comes out 2% lower, and the wire's differs by 1%. The full mesh's density of states is within 3% of the converged one. The phonons' own mesh wasn't refined. At q = (0.5, 0, 0.5) in the reciprocal axes of the cell that is given, where a distortion would double the primitive cell, the phonons are merely interpolated, so an instability there could be missed.", "The remaining notes are on the crystal's structure and ground state.", "Learned potentials relaxed some other structures of this formula and put them higher, and DFT didn't calculate them, so one may still be lower."]}, "run_times": {"this_property": ["r²SCAN single point, 2 runs (5 atoms): 5 s (128 k-points) and 9 s (972 k-points) on 4 vCPUs (AMD EPYC).", "r²SCAN relaxation (5 atoms, 400 k-points, 5 steps): 10 s on 4 vCPUs (AMD EPYC).", "r²SCAN DFPT electron–phonon coupling with its ground state, Boltzmann resistivity and Eliashberg equations (5 atoms, 432 k-points, 16-point q-mesh, 8,192-point fine k- and q-mesh): 46 min on 16 vCPUs (AMD EPYC).", "Together these used 12 vCPU-hours."]}}